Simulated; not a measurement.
{"formula": "CaPdP", "space_group": "P-6m2", "property": "optical response and colour of a metal", "method": {"name": "r²SCAN", "program": "dft", "known_error": "In our tests on 21 metals, its reflectance near 633 nm missed the measured one by 4 percentage points in the median, but by 19 to 28 in copper, TiN and AuAl₂, and in an earlier test by 38 in VN."}, "notes": ["The spectrum is that of independent particles, without local fields or spin–orbit coupling. The free electrons' damping isn't calculated, but taken as 0.1 eV. The transitions between bands are smeared by 0.1 eV, and their lifetimes, which would smooth peaks and dips, are left out.", "The lowest plasmon is taken as the first energy at which ε₁ rises through zero with an ε₂ under 2, or under 5 if that zero is sharp. The strongest peak of energy loss can lie far higher."], "caution": "The crystal's structure or ground state is in some doubt; see the notes after the results.", "values": {"unscreened_plasma_energy_of_free_electrons_eV": 5.12, "least_unscreened_plasma_energy_over_polarisations_eV": 0.69, "polarisation_of_plasmon_and_onset": "across c", "lowest_plasmon_eV": 3.66, "interband_onset_eV": null, "width_of_clear_window_above_plasmon_eV": 0.0, "reflectance_percent": {"450 nm": 38, "550 nm": 51, "633 nm": 37, "650 nm": 35}, "permittivity_at_633_nm": {"ε1": 3.3, "ε2": 8.9}, "dip_in_reflectance": {"wavelength_nm": 660, "reflectance_percent": 35}, "interband_ε2": {"0.5 eV": 4.4, "0.75 eV": 8.4, "1 eV": 20, "1.25 eV": 5.2, "1.5 eV": 3.8, "2 eV": 9.8, "3 eV": 6.6, "5 eV": 6.4}, "colour_CIELAB": {"L*": 74, "a*": -11, "b*": 9, "C*": 14}, "sunlight_absorbed_by_an_opaque_piece_percent": 47, "daylight_through_a_10_nm_film_percent": 40, "width_of_hyperbolic_range_eV": 0.69, "absorption_of_a_small_sphere_in_water_um2_per_um3": {"400 to 700 nm": 26, "700 to 1350 nm": 6.8}, "mean_interband_ε2_from_800_to_2500_nm": 9.1}, "structure": {"cell": {"a": 4.07, "c": 12.448}, "sites": [["Ca", "1a", 0, 0, 0], ["Ca", "2g", 0, 0, 0.3337], ["Pd", "1d", "1/3", "2/3", 0.5], ["Pd", "2i", "2/3", "1/3", 0.1662], ["P", "1f", "2/3", "1/3", 0.5], ["P", "2h", "1/3", "2/3", 0.1663]], "relaxed_in": "r²SCAN", "starting_structure": "a calculated one from the Alexandria database"}, "ground_state": {"method": "r²SCAN", "program": "dft", "energy_above_hull_meV_per_atom": 11, "magnetic_order": "none"}, "notes_on_the_results": {"notes": ["A reflectance is a flat surface's at normal incidence, and the colour is that of its mirror reflection in daylight. They and ε are means over polarisations. The film is free-standing, and the sunlight is AM1.5G. The sphere is far smaller than the wavelength, and a value for a range is a mean over photon energy. The dip is the lowest clear local minimum from 390 to 750 nm, and its place is only rough.", "The crystal is so anisotropic that the film is calculated from the whole tensor of ε, and not from its mean. The film's value is the daylight that passes through flat grains which are much wider than the wavelength, averaged over all their orientations, for unpolarised light that falls face on. A single crystal 10 nm thick would pass 35 to 46%, depending on its orientation. A film whose grains are far smaller than its thickness would pass 40%, by Bruggeman's effective medium. We haven't tested either model of the grains against a measured film, and grains of a size between them can give a value outside both.", "The free electrons' plasma energy is 5.12 eV (6.3 across c and 0.7 along c). The plasmon is given for light polarised across c, where the crystal conducts best. That polarisation's ε₁ first rises through zero at 1.89 eV, but with an ε₂ of 8.2 that is too damped to count as a plasmon. The lowest zero that is sharp, or has little loss, is the plasmon at 3.66 eV. By axis, the lowest plasmons are: 3.66 eV (a zero at 1.89 eV is too damped) across c and none under 8 eV (a zero at 0.69 eV is too damped) along c.", "Up to 8 eV, the mean ε₂ of the transitions between bands has local peaks of 22 at 1.0 eV, 11 at 2.1 eV, 6.5 at 3.7 eV and 6.4 at 5.0 eV. For light polarised across c, the ε₂ of the transitions between bands is already over 1 at 0.3 eV, the lowest energy that is looked at, so no onset is given. It is over 1 at the plasmon, so no clear window, in which it would stay under 1, opens there.", "At 633 nm, by axis, ε is 0.90 + 11i across c and 8.0 + 5.2i along c. Depending on the polarisation, it reflects 42% across c and 28% along c, a contrast of 14 points.", "Between 0.5 and 5 eV, a small sphere of it in water absorbs with its most prominent peak at 3.43 eV, where its cross-section for each volume is 69 μm² per μm³ and ε is −2.1 + 3.1i for the polarisation that absorbs most. The sphere's plasmon needs ε₁ near −3.5 and a small ε₂.", "From 0.98 eV to 1.67 eV the crystal is hyperbolic: ε₁ is negative for one polarisation and positive for another, and in both larger in size than ε₂. The loss matters least at 1.36 eV, where ε is −20 + 5.4i across c and 12 + 3.2i along c. Its lower end is set by the negative ε₁, and just beyond it ε is −35 + 36i across c. Its upper end is set by the negative ε₁, and just beyond it ε is −5.3 + 5.5i across c.", "The remaining notes are on the crystal's structure and ground state.", "The crystal lies 11 meV per atom above another structure of this formula, one built by analogy with a form of CaPtP, in space group Pmc2_1."]}, "run_times": {"this_property": ["r²SCAN single point with independent-particle optics (9 atoms, 484 k-points, 133 bands, k·p interpolation between the k-points): 1.8 min on 4 vCPUs (Intel Xeon)."]}}